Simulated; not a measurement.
{"formula": "Ti2Sb", "space_group": "I4/mmm", "property": "a calculation that gave no result", "of": {"calculation": "magnetocrystalline anisotropy", "settings": {"functional": "r2SCAN", "self-consistent": false}}, "method": {"name": "magnetocrystalline anisotropy, for the crystal as relaxed in r²SCAN", "program": "dft"}, "notes": ["The remaining notes are on the crystal's structure and ground state.", "r²SCAN can give a metal moments that are too large, or that the real one lacks, and can choose the wrong order."], "caution": "The crystal's structure or ground state is in some doubt; see the notes after the results.", "structure": {"cell": {"a": 3.948, "c": 14.596}, "sites": [["Ti", "4c", 0, 0.5, 0], ["Ti", "4e", 0, 0, 0.1687], ["Sb", "4e", 0, 0, 0.3583]], "relaxed_in": "r²SCAN", "starting_structure": "a calculated one from the Materials Project"}, "ground_state": {"method": "r²SCAN", "program": "dft", "energy_above_hull_meV_per_atom": 0, "magnetic_order": "antiferromagnetic"}, "notes_on_the_results": {"notes": ["The anisotropy is not settled, since the spins' response to spin–orbit coupling could not be solved.", "The remaining notes are on the crystal's structure and ground state.", "In its magnetic order, a distortion shifts atoms by up to 0.02 Å, which is averaged out in the structure that is given."]}, "run_times": {"this_calculation": ["r²SCAN single point with force-theorem magnetic anisotropy, stopped by an error (24 atoms, 128 k-points, spin-polarised): 3.3 min on 16 vCPUs (AMD EPYC)."]}}